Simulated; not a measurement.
{"title": "On bare bixbyite Sc₂O₃(111), Hacac hands one acac to one Sc atom, while the rest of it bonds to an O atom", "sort": "barrier of a ligand's transfer to an oxide", "process": "A model of a step in thermal atomic layer etching. Materials and reagents are varied systematically, so this pair needn't be a known or workable etch.", "equation": "O* + Hacac → O–H* + acac*", "notation": "A star marks what is bound to the surface. Each gas is the one written molecule, though some would condense or form dimers, as those of Al and Ga do strongly. acac is acetylacetonate.", "surface": "bare bixbyite Sc₂O₃(111). The reacting atom is one of the top Sc atoms, chosen for its low coordination. It starts with 5 O as neighbours. Only paths that hand the ligand to that atom were searched.", "series": [{"series": "On oxides, Hacac hands one acac to a metal atom, while the rest of it bonds to an O atom", "what_changes": "the surface", "here": "bare bixbyite Sc₂O₃(111)"}, {"series": "On the (111) face of a bixbyite oxide, Hacac hands one acac to a metal atom, while the rest of it bonds to an O atom", "what_changes": "the compound", "here": "Sc₂O₃"}, {"series": "On bare bixbyite Sc₂O₃(111), HL hands one L to one Sc atom, while the rest of it bonds to an O atom", "what_changes": "the ligand L", "here": "acac"}], "method": {"slab": "The slab was cut from the crystal, at r²SCAN+rVV10's lattice, as a stoichiometric and nonpolar one whose ending the learned potential PET-MAD chose. Both its sides were relaxed in r²SCAN+rVV10 before its lowest atoms were held. For this record DFT relaxed all but the 34 held atoms of the slab's 120 (Sc₄₈O₇₂), in a periodic cell of 13.88 by 13.88 Å at 60° (1.67 nm²) that is 25 Å high.", "dft": "Plane-wave PAW DFT, with a cutoff of 540 eV (around which the plane waves fade out), the Γ point alone, Gaussian smearing of 0.02 eV and a dipole correction. Each gas is one molecule in a box, at the same cutoff. Structures were converged on r²SCAN+rVV10's own forces, to 0.03 eV/Å unless a doubt says otherwise, by our optimiser, in which a learned potential only chooses the next point. Each energy is then a single point with a search for lower electronic states, magnetic ones included. The values in HSE06-D3(BJ), rev-vdW-DF2, RPBE and ωB97M-V are such single points on r²SCAN+rVV10's structures, and not those methods' own minima or saddles. RPBE has no dispersion term, so can put a state that dispersion binds, as it does a large adsorbed molecule, far too high.", "search": "Paths were searched with the potential PET-MAD (PET-MAD-S 1.6, learned from r²SCAN without spin), with D3(BJ) added. From 16 choices of reacting atoms it relaxed 224 poses with the bonds half made, tried to climb from 32 of them to saddles, and drove the bonds from 20 other starts, and found 23 paths, repeats included. The choices were of these sorts: H goes to a bridging O of the same Sc atom; H goes to a bridging O that isn't bonded to that Sc atom. 2 of the lowest paths were then tried in DFT. The record gives one that runs downhill from the gas if there is one, and otherwise the lowest, preferring those without side reactions. Each saddle has a negative curvature in DFT, and was followed down on both sides. A lower path, or another reaction altogether, may exist. Any barrier between the gas and the path's start wasn't searched for in DFT.", "zero_point_terms": "They are harmonic, from the vibrations of 11 atoms at and around the reacting bonds, with all the others held. None is given for a value whose free molecule isn't wholly among those atoms.", "warnings": "The optimiser's points go through the program's interface for dynamics, which can warn of a trajectory's energy whenever the search jumps to an unrelated structure. A real change of electronic state at a given structure shows against its single point, and is then listed as a doubt."}, "known_errors": ["This sort of step hasn't been checked against measurements on surfaces.", "A search with twice the effort and another seed led DFT to a highest saddle or a product over 0.1 eV lower in 8 of 28 repeated cases (by up to 1.19 eV), and to another sort of outcome in 3. On bare oxides alone, it found a lower one in 4 of 7. A finer k-mesh changed 14 cases' energies by 0.003 eV on average (0.4% of their mean size), and by at most 0.01.", "Molecules and crystals passed our check of the changes between like cases, against measured or tabulated enthalpies, which include the vibrations that these energies lack. r²SCAN+rVV10's mean errors, with their shares of the enthalpies' mean size, were 0.17 eV (5%) for 19 sublimations of halides, 0.10 eV (9%) for 13 gaseous dimers and adducts, 0.31 eV (33%) for 9 gas reactions that each exchange two to four F for Cl (half of it from InF₃ alone) and 0.33 eV (35%) for 4 reactions that form gaseous acetylacetonates. In the first two groups its values mostly lie above the enthalpies. On r²SCAN+rVV10's structures the four shares were 4, 8, 50 and 52% in HSE06-D3(BJ); 11, 10, 39 and 46% in rev-vdW-DF2; 43, 42, 41 and 53% in RPBE; 4, 5, 35 and 24% in ωB97M-V.", "Energies are electronic ones, extrapolated to no smearing, with no zero-point, thermal or entropy terms and no spin–orbit coupling. They hold for this slab and coverage, and the slab's size wasn't varied for this case."], "doubts": ["Some of these results are doubtful; see the notes after them."], "reacting_bonds": {"site_and_mechanism": "H goes to a bridging O of the same Sc atom", "bonds_to_form": ["O128–Sc23", "H121–O101"], "bonds_to_break": ["H121–O128"], "bonds_free_to_break_or_stay": ["O101–Sc23"]}, "outcome": "One saddle was found on the path.", "values": [{"quantity": "barrier", "definition": "The energy of the saddle less that of the path's start.", "eV": {"r²SCAN+rVV10": 0.17, "HSE06-D3(BJ)": 0.15, "rev-vdW-DF2": 0.16, "RPBE": 0.1, "ωB97M-V": 0.2}, "agreement": "The slab's 4 methods with dispersion span 0.05 eV, or 29% of r²SCAN+rVV10's value.", "zero_point_term_to_add_eV": {"r²SCAN+rVV10": -0.09}}, {"quantity": "saddle's energy from the gas", "definition": "The energy of the saddle less that of the reactants apart. It's negative where the saddle lies below the gas's level.", "eV": {"r²SCAN+rVV10": -1.44, "HSE06-D3(BJ)": -1.47, "rev-vdW-DF2": -1.14, "RPBE": 0.19, "ωB97M-V": -1.49}, "agreement": "The slab's 4 methods with dispersion agree on the sign, and span 0.35 eV, or 24% of r²SCAN+rVV10's value. RPBE, without dispersion, has the opposite sign to r²SCAN+rVV10."}, {"quantity": "reverse barrier", "definition": "The energy of the saddle less that of the path's end.", "eV": {"r²SCAN+rVV10": 0.83, "HSE06-D3(BJ)": 0.88, "rev-vdW-DF2": 0.71, "RPBE": 0.63, "ωB97M-V": 0.92}, "agreement": "The slab's 4 methods with dispersion span 0.21 eV, or 25% of r²SCAN+rVV10's value.", "zero_point_term_to_add_eV": {"r²SCAN+rVV10": -0.09}}, {"quantity": "largest rise", "definition": "Each method's own largest rise from one state to a later one, between the reactants and the products, among the states that it calculated. In r²SCAN+rVV10 it's from the path's start to the saddle.", "eV": {"r²SCAN+rVV10": 0.17, "HSE06-D3(BJ)": 0.15, "rev-vdW-DF2": 0.16, "RPBE": 0.19, "ωB97M-V": 0.2}, "agreement": "The slab's 4 methods with dispersion span 0.05 eV, or 29% of r²SCAN+rVV10's value.", "zero_point_term_to_add_eV": {"r²SCAN+rVV10": -0.09}}, {"quantity": "adsorption energy", "definition": "The energy of the path's start less that of the reactants apart. It's negative where the gas binds, before it reacts. Only places near the reacting sites were searched.", "eV": {"r²SCAN+rVV10": -1.61, "HSE06-D3(BJ)": -1.63, "rev-vdW-DF2": -1.3, "RPBE": 0.09, "ωB97M-V": -1.69}, "agreement": "The slab's 4 methods with dispersion agree on the sign, and span 0.39 eV, or 24% of r²SCAN+rVV10's value. RPBE, without dispersion, has the opposite sign to r²SCAN+rVV10."}, {"quantity": "reaction energy", "definition": "The energy of the path's end less that of the reactants apart. It's negative where the step releases energy. The product is the minimum in which this path ends, and may not be the lowest.", "eV": {"r²SCAN+rVV10": -2.27, "HSE06-D3(BJ)": -2.35, "rev-vdW-DF2": -1.85, "RPBE": -0.44, "ωB97M-V": -2.41}, "agreement": "The slab's 4 methods with dispersion agree on the sign, and span 0.56 eV, or 25% of r²SCAN+rVV10's value. RPBE, without dispersion, has the same sign as r²SCAN+rVV10."}, {"quantity": "reaction energy to the lowest product found", "definition": "The same equation's energy, to a product that DFT relaxed from a given start, which was adapted from this gas's product on the same face of a like oxide. No path to that product is given. This case's series take this value. Its route or site: H goes to a bridging O that isn't bonded to that Sc atom. In it Sc23 is bonded to O74, O100, O101, O104 and O83; O97 is bonded to H121, Sc11, Sc16 and Sc22; H121 is bonded to O97; O128 is bonded to C126, Sc22 and Sc48. In that product the ligand is mainly on another metal atom than the reacting one.", "eV": {"r²SCAN+rVV10": -2.86, "HSE06-D3(BJ)": -2.94, "rev-vdW-DF2": -2.47, "RPBE": -1.29, "ωB97M-V": -3.1}, "agreement": "The slab's 4 methods with dispersion agree on the sign, and span 0.63 eV, or 22% of r²SCAN+rVV10's value. RPBE, without dispersion, has the same sign as r²SCAN+rVV10."}, {"quantity": "reaction energy once the surface has settled", "definition": "The same equation's energy, with the surface after in the lowest form that a separate search found for the ligand on that atom. It was relaxed by DFT, at a cutoff of 570 eV throughout, and no path to it was calculated. This record's doubts don't cover that form. The surface's own O may have changed sites or bonds in it. In that form, 1 of the surface's own O has changed site. That state's energy includes this, on which the methods can differ much.", "eV": {"rev-vdW-DF2": -2.2, "RPBE": -1.1, "ωB97M-V": -2.72}}], "rate_constants": {"about": "log₁₀ of rates in s⁻¹ over one saddle at one site, by harmonic transition-state theory. Each takes its method's energies, and r²SCAN+rVV10's quantum vibrations of the atoms that the zero-point terms cover, with those under 50 cm⁻¹ raised to that. The spread is that of the methods with dispersion. It isn't the whole error, since tunnelling, other paths, anharmonic motion and the other atoms' entropy are left out. None is given where a barrier is too low for the theory, or from a molecule that the method binds by under 3kT. They haven't been checked against measurements, and aren't rates of growth or etching.", "tables": [{"of": "From the path's start over the saddle. The molecule can desorb instead, so this doesn't rank gases by how readily they react.", "rates": [{"celsius": 150, "log10_per_second": {"r²SCAN+rVV10": 11.8, "HSE06-D3(BJ)": 12.0, "rev-vdW-DF2": 11.9, "RPBE": null, "ωB97M-V": 11.5}, "spread_in_decades": 0.5}, {"celsius": 250, "log10_per_second": {"r²SCAN+rVV10": 12.0, "HSE06-D3(BJ)": null, "rev-vdW-DF2": 12.1, "RPBE": null, "ωB97M-V": 11.7}}, {"celsius": 350, "log10_per_second": {"r²SCAN+rVV10": 12.2, "HSE06-D3(BJ)": null, "rev-vdW-DF2": null, "RPBE": null, "ωB97M-V": 12.0}}]}, {"of": "Backwards from the path's end over the saddle.", "rates": [{"celsius": 150, "log10_per_second": {"r²SCAN+rVV10": 3.9, "HSE06-D3(BJ)": 3.4, "rev-vdW-DF2": 5.4, "RPBE": 6.3, "ωB97M-V": 2.9}, "spread_in_decades": 2.5}, {"celsius": 250, "log10_per_second": {"r²SCAN+rVV10": 5.7, "HSE06-D3(BJ)": 5.2, "rev-vdW-DF2": 6.9, "RPBE": 7.6, "ωB97M-V": 4.8}, "spread_in_decades": 2.1}, {"celsius": 350, "log10_per_second": {"r²SCAN+rVV10": 6.8, "HSE06-D3(BJ)": 6.4, "rev-vdW-DF2": 7.8, "RPBE": 8.4, "ωB97M-V": 6.1}, "spread_in_decades": 1.7}]}]}, "notes": ["In the potential, 5 of the 23 paths that were found reached the product with no saddle."], "states": {"about": "All of these are r²SCAN+rVV10's, unless a key names another method. An atom's number is its place in the cell, and a bonded neighbour is any atom within about 1.3 times the sum of the covalent radii, which at a saddle can be a mere contact. Energies count from the surface before the step, with any arriving gas far away. An imaginary wavenumber is from DFT's curvature along a direction that the optimiser's model gave, so its size is a lower limit. Stiff vibrations are the harmonic ones above 1300 cm⁻¹, of the atoms around the reacting bonds alone. A slab's gap and edges are those of the whole thin slab at its k-points, surface states and underside included, so they aren't the material's own. Where a molecule has no bound empty level, its LUMO is a state of its box. The dipole is the whole cell's, and is positive where its positive end is on top.", "in_order": [{"state": "the surface before the step", "is": "a minimum", "lengths_Å": {"O101–Sc23": 2.09}, "bonded_neighbours_Å": {"Sc23": "O100 2.03, O74 2.04, O104 2.08, O101 2.09, O83 2.23", "O101": "Sc27 2.07, Sc33 2.08, Sc23 2.09"}, "bader_charges_e": {"Sc23": 2.08, "O101": -1.4}, "gap_eV": {"r²SCAN+rVV10": 4.13, "HSE06-D3(BJ)": 5.11}, "band_edges_from_the_vacuum_eV": {"r²SCAN+rVV10": {"highest_filled": -6.4, "lowest_empty": -2.26}, "HSE06-D3(BJ)": {"highest_filled": -7.08, "lowest_empty": -1.97}}, "dipole_e_Å": 0.0}, {"state": "the arriving gas", "is": "a molecule of C₅H₈O₂", "lengths_Å": {"H121–O128": 1.03}, "stiff_vibrations_per_cm": [1368, 1594, 2594], "bonded_neighbours_Å": {"H121": "O128 1.03", "O128": "H121 1.03, C126 1.31"}, "bader_charges_e": {"H121": 0.64, "O128": -1.2}, "homo_lumo_gap_eV": {"r²SCAN+rVV10": 4.08, "HSE06-D3(BJ)": 4.96}}, {"state": "the path's start", "is": "a minimum", "energy_eV": -1.61, "lengths_Å": {"O128–Sc23": 2.58, "H121–O101": 2.37, "H121–O128": 1.0, "O101–Sc23": 2.1}, "stiff_vibrations_per_cm": [1342, 1464, 3023], "bonded_neighbours_Å": {"Sc23": "O74 2.05, O100 2.05, O104 2.08, O101 2.10, O83 2.22, O128 2.58", "O101": "Sc33 2.06, Sc27 2.09, Sc23 2.10", "H121": "O128 1.00", "O128": "H121 1.00, C126 1.32, Sc23 2.58"}, "bader_charges_e": {"Sc23": 2.09, "O101": -1.39, "H121": 0.65, "O128": -1.22, "sum over the atoms from the gas": -0.01}, "gap_eV": {"r²SCAN+rVV10": 2.66, "HSE06-D3(BJ)": 3.7}, "dipole_e_Å": 0.65, "other_bonds_since_the_reactants": "Sc27–O122 formed"}, {"state": "the saddle", "is": "a saddle", "energy_eV": -1.44, "lengths_Å": {"O128–Sc23": 2.46, "H121–O101": 1.51, "H121–O128": 1.07, "O101–Sc23": 2.17}, "angles_deg": {"H121–O128–Sc23": 70, "O101–Sc23–O128": 64, "O128–H121–O101": 144, "Sc23–O101–H121": 76}, "imaginary_wavenumber_per_cm": 421, "stiff_vibrations_per_cm": [1310, 1388, 2153], "bonded_neighbours_Å": {"Sc23": "O100 2.01, O74 2.03, O104 2.07, O101 2.17, O83 2.22, O128 2.46", "O101": "Sc33 2.12, Sc27 2.13, Sc23 2.17", "H121": "O128 1.07", "O128": "H121 1.07, C126 1.31, Sc23 2.46"}, "bader_charges_e": {"Sc23": 2.08, "O101": -1.4, "H121": 0.65, "O128": -1.25, "sum over the atoms from the gas": -0.05}, "gap_eV": {"r²SCAN+rVV10": 3.05, "HSE06-D3(BJ)": 4.1}, "dipole_e_Å": 0.5, "other_bonds_since_the_reactants": "Sc27–O122 formed"}, {"state": "the path's end", "is": "a minimum", "energy_eV": -2.27, "lengths_Å": {"O128–Sc23": 2.21, "H121–O101": 0.97, "H121–O128": 2.03, "O101–Sc23": 2.28}, "stiff_vibrations_per_cm": [1518, 3658], "bonded_neighbours_Å": {"Sc23": "O100 1.97, O104 2.08, O74 2.11, O128 2.21, O83 2.21, O101 2.28", "O101": "H121 0.97, Sc33 2.15, Sc27 2.28, Sc23 2.28", "H121": "O101 0.97", "O128": "C126 1.26, Sc23 2.21"}, "bader_charges_e": {"Sc23": 2.11, "O101": -1.35, "H121": 0.6, "O128": -1.28, "sum over the atoms from the gas": -0.17}, "gap_eV": {"r²SCAN+rVV10": 3.71, "HSE06-D3(BJ)": 4.66}, "dipole_e_Å": 0.27, "other_bonds_since_the_reactants": "Sc27–O122 formed"}]}, "structures": {"about": "Positions in Å of the reacting groups and the atoms that hold them, with the vacuum along +z. The minima and saddles are r²SCAN+rVV10's. The slab is periodic in its plane, so two bonded atoms may be printed a cell apart.", "the path's start": "Sc23 18.88 11.12 12.80; Sc27 17.43 14.05 12.66; Sc33 21.01 14.16 12.77; O74 19.25 11.01 10.79; O83 17.02 12.06 12.03; O100 17.43 9.74 13.20; O101 19.25 13.15 13.13; O104 20.64 10.06 13.17; H121 18.02 12.45 15.04; O122 16.74 13.47 14.72; C123 15.78 12.77 15.15; C124 14.42 13.39 15.27; C125 15.95 11.42 15.53; C126 17.21 10.83 15.59; C127 17.45 9.47 16.09; O128 18.30 11.52 15.28; H129 14.15 13.48 16.33; H130 13.64 12.77 14.82; H131 14.44 14.40 14.85; H132 15.09 10.83 15.82; H133 18.29 9.02 15.55; H134 16.57 8.85 15.97; H135 17.71 9.53 17.15", "the saddle": "Sc23 18.88 11.07 12.78; Sc27 17.39 14.07 12.66; Sc33 21.02 14.16 12.79; O74 19.25 11.01 10.78; O83 17.04 12.05 12.02; O100 17.45 9.73 13.20; O101 19.22 13.16 13.28; O104 20.64 10.05 13.15; H121 18.66 12.57 14.55; O122 16.62 13.64 14.62; C123 15.86 12.84 15.20; C124 14.44 13.25 15.47; C125 16.26 11.54 15.61; C126 17.56 11.07 15.60; C127 17.88 9.75 16.21; O128 18.63 11.68 15.15; H129 14.20 13.16 16.53; H130 13.73 12.59 14.95; H131 14.29 14.29 15.16; H132 15.52 10.90 16.05; H133 18.55 9.20 15.55; H134 16.99 9.16 16.39; H135 18.40 9.92 17.16", "the path's end": "Sc23 18.84 11.03 12.89; Sc27 17.28 14.09 12.68; Sc33 21.13 14.23 12.75; O74 19.25 11.02 10.82; O83 17.06 12.06 12.07; O100 17.43 9.68 13.14; O101 19.30 13.24 13.28; O104 20.65 10.05 13.16; H121 19.12 13.16 14.23; O122 16.64 13.57 14.61; C123 15.81 12.75 15.09; C124 14.42 13.26 15.37; C125 16.09 11.41 15.41; C126 17.40 10.85 15.47; C127 17.55 9.52 16.14; O128 18.43 11.42 15.03; H129 14.30 13.44 16.44; H130 13.64 12.54 15.08; H131 14.27 14.23 14.87; H132 15.28 10.83 15.82; H133 18.40 8.99 15.71; H134 16.65 8.91 16.05; H135 17.75 9.68 17.20"}, "notes_on_the_results": {"doubts": ["Another proposed path, which might be lower, came to nothing in DFT. It reacted in another way first."]}, "run_times": ["search for a molecule's low forms with the learned potential OrbMol-v2 (15 atoms): 105 s on 8 vCPUs (AMD EPYC).", "search for the step's paths with the learned potential PET-MAD and D3(BJ) (135 atoms): 5,003 s on 16 vCPUs (AMD EPYC).", "r²SCAN+rVV10 relaxation, with the learned potential PET-MAD choosing the steps, 12 runs (120 to 135 atoms): 40 to 244 s each on 16 vCPUs (AMD EPYC, AMD EPYC 9755, Intel Xeon, Intel Xeon 6975P-C).", "r²SCAN+rVV10 single point, with a search for lower electronic states, 15 runs (120 to 135 atoms): 96 to 1,137 s each on 16 vCPUs (AMD EPYC, AMD EPYC 9755, Intel Xeon, Intel Xeon 6975P-C).", "r²SCAN+rVV10 relaxation of a molecule in the DFT code, with the learned potential PET-MAD choosing the steps (15 atoms): 26 s on 8 vCPUs (AMD EPYC).", "r²SCAN+rVV10 single point of a molecule in the DFT code, with a search for lower electronic states, 2 runs (15 atoms): 35 to 48 s each on 8 vCPUs (AMD EPYC).", "r²SCAN+rVV10 search for saddles and their ends in the DFT code, with the learned potential PET-MAD choosing the steps (135 atoms): 10,222 s on 16 vCPUs (Intel Xeon 6975P-C).", "rev-vdW-DF2 single point of a molecule in the DFT code, with a search for lower electronic states, 2 runs (15 atoms): 24 to 30 s each on 8 vCPUs (AMD EPYC).", "RPBE single point of a molecule in the DFT code, with a search for lower electronic states, 2 runs (15 atoms): 13 to 18 s each on 8 vCPUs (AMD EPYC).", "HSE06-D3(BJ) single point of a molecule in the DFT code, with a search for lower electronic states (15 atoms): 35 s on 8 vCPUs (AMD EPYC).", "ωB97M-V single point of a molecule in the DFT code, with a search for lower electronic states (15 atoms): 82 s on 8 vCPUs (AMD EPYC).", "rev-vdW-DF2 single point, with a search for lower electronic states, 4 runs (120 to 135 atoms): 44 to 128 s each on 16 vCPUs (AMD EPYC, AMD EPYC 9755).", "RPBE single point, with a search for lower electronic states, 4 runs (120 to 135 atoms): 34 to 144 s each on 16 vCPUs (AMD EPYC, AMD EPYC 9755, Intel Xeon).", "HSE06-D3(BJ) single point, with a search for lower electronic states, 3 runs (120 to 135 atoms): 20 to 23 s each on one H100.", "ωB97M-V single point, with a search for lower electronic states, 3 runs (120 to 135 atoms): 37 to 56 s each on one H100.", "rev-vdW-DF2 single points on 3 structures in the DFT code, with a search for lower electronic states (135 atoms): 311 s on 16 vCPUs (AMD EPYC 9755).", "RPBE single points on 3 structures in the DFT code, with a search for lower electronic states (135 atoms): 256 s on 16 vCPUs (AMD EPYC 9755).", "HSE06-D3(BJ) single points on 3 structures in the DFT code, with a search for lower electronic states (135 atoms): 85 s on one H100.", "ωB97M-V single points on 3 structures in the DFT code, with a search for lower electronic states (135 atoms): 167 s on one H100.", "r²SCAN+rVV10 force constants by finite differences in the DFT code, 4 runs (120 to 135 atoms): 380 to 1,360 s each on 16 vCPUs (AMD EPYC, AMD EPYC 9755, Intel Xeon 6975P-C).", "r²SCAN+rVV10 force constants by finite differences in the DFT code (15 atoms): 110 s on 8 vCPUs (AMD EPYC).", "search for low forms with the learned potential PET-MAD and D3(BJ), 4 runs (122 to 135 atoms): 2,216 to 4,179 s each on 16 vCPUs (AMD EPYC).", "search for low forms with the learned potential PET-MAD and D3(BJ) (120 atoms): 2,030 s on 32 vCPUs (Intel Xeon).", "HSE06-D3(BJ) single point, with a search for lower electronic states (120 atoms): 22 s on one H200.", "ωB97M-V single point, with a search for lower electronic states (120 atoms): 44 s on one H200.", "r²SCAN+rVV10 relaxation of a molecule in the DFT code, with the learned potential OrbMol-v2 choosing the steps (15 atoms): 28 s on 16 vCPUs (AMD EPYC).", "HSE06-D3(BJ) single point of a molecule in the DFT code, with a search for lower electronic states (15 atoms): 13 s on one H200.", "ωB97M-V single point of a molecule in the DFT code, with a search for lower electronic states (15 atoms): 21 s on one H200."]}